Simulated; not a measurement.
{"formula": "Ta3SeI4Br3", "space_group": "P3m1", "property": "effective masses", "method": {"name": "r²SCAN+rVV10 without spin–orbit coupling or phonons, as the bare bands' conductivity masses, averaged over each edge's carriers at 300 K", "program": "The DFT code and BoltzTraP2 26.3.1", "known_error": "We have no test on bands as narrow as its holes', whose masses depend strongly on the functional, and whose real carriers often hop as small polarons, while in our tests the electrons' masses of 12 semiconductors were 8% off HSE06's."}, "notes": ["A carrier's mass is the harmonic mean over directions.", "The distance to the next band is the least at one k-point, among the states within 0.1 eV of the edge.", "Spin–orbit coupling on its heavy atoms can change the masses markedly.", "Coordinates of k are in the reciprocal axes of the conventional cell."], "caution": "Some of these results are doubtful; see the notes after them.", "values": {"electron_mass_mₑ": 2.3, "electron_masses_by_direction_mₑ": {"in the ab plane": 4.9, "along c": 1.1}, "electron_density_of_states_mass_mₑ": 6.3, "effective_density_of_conduction_states_at_300_K_per_cm3": 4e+20, "conduction_bottom_at": "Γ", "distance_to_the_next_conduction_band_eV": 0.96, "hole_mass_mₑ": 6.8, "hole_masses_by_direction_mₑ": {"in the ab plane": 6.4, "along c": 7.7}, "hole_density_of_states_mass_mₑ": 14, "effective_density_of_valence_states_at_300_K_per_cm3": 1.3e+21, "valence_top_at": "near k = (0.33, 0, 0.08)", "distance_to_the_next_valence_band_eV": 0.0}, "structure": {"cell": {"a": 7.434, "c": 6.634}, "sites": [["Ta", "3d", 0.1293, 0.8707, 0], ["Se", "1a", 0, 0, 0.2865], ["I", "1b", "1/3", "2/3", 0.7729], ["I", "3d", 0.5026, 0.4974, 0.2337], ["Br", "3d", 0.8353, 0.1647, 0.7469]], "relaxed_in": "r²SCAN+rVV10", "starting_structure": "a calculated one, made by putting other elements into a structure from the Materials Project or the Crystallography Open Database and relaxing it with the learned potential PET-OMat"}, "ground_state": {"method": "r²SCAN+rVV10", "program": "dft", "energy_above_hull_meV_per_atom": 0, "magnetic_order": "none"}, "notes_on_the_results": {"notes": ["HSE06 puts the conduction bottom at M, so the electrons' masses may differ from these.", "HSE06 puts the valence top at M, so the holes' masses may differ from these.", "With spin–orbit coupling the conduction bottom is at a point near k = (0.17, 0, 0), so the electrons' masses may differ from these.", "The remaining notes are on the crystal's structure and ground state.", "At its size, the gap in r²SCAN+rVV10 is typically 20 to 40% too narrow, by our tests, and can be under half the real one."]}, "run_times": {"this_property": ["r²SCAN+rVV10 single point with band energies, 5 runs (11 atoms, 5×5×5 k-mesh): from 6 s (bands at 27 k-points) to 39 s (bands at 320 k-points) on 16 vCPUs (AMD EPYC), summing to 1.8 min.", "r²SCAN+rVV10 single point with band energies (11 atoms, 5×5×5 k-mesh, bands at 1 k-point): 31 s on 4 vCPUs (Intel Xeon).", "BoltzTraP2, band interpolation and Boltzmann transport (11 atoms, 3 bands, 402 irreducible k-points): 3 s on 4 vCPUs (Intel Xeon).", "Together these used 31 vCPU-minutes."]}}